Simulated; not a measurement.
{"series": "dissociative adsorption, as the crystal changes (reaction: BH₃(g) → BH₂* + H*; face: (001)-2×1; cover of the other sites: none; strain: that of growth on Si; at the two atoms of one dimer (bare Si and bare Ge))", "what_changes": "the crystal", "about": "These values are gathered from the members' own records, and the series may have further members that aren't given here. A pair of members is compared in the methods that have both. The methods disagree on it if two put it in opposite orders, each by more than any stated margin, and it's otherwise too close to tell if one is within that margin. Signs are counted likewise. A percentage is null where the mean size is within the margin. Agreement between methods doesn't show that they're right.", "quantities": [{"quantity": "the barrier from the lowest earlier minimum on the surface to the saddle, in eV", "methods_and_checks": ["Plane-wave PAW DFT on slabs in the DFT code, with no zero-point terms. A learned potential proposed the structures, r²SCAN+rVV10 converged them, and any other method is a single point on those. This sort of step missed our check against measurements. Against 3 measured activation energies of hydrides' and HCl's sticking on Si(001) and Ge(001), with zero-point terms added and the lowest of our mechanisms for each, r²SCAN+rVV10 was off by 0.33 eV on average (98% of their mean size), and too low in each. On the same structures the error was 0.26 eV (77%) in HSE06-D3(BJ), 0.21 eV (62%) in rev-vdW-DF2, 0.19 eV (57%) in RPBE. An apparent activation energy of sticking is only a rough measure of the saddle's energy from the gas. RPBE has no dispersion term, so can put a state that dispersion binds, as it does a large adsorbed molecule, far too high. The methods' agreement is therefore also counted without it."], "members": [{"member": "Si", "note": "Its own record lists a doubt. In its lowest product a fragment is also bonded to a further atom of the surface, and other members may have missed such a form.", "r²SCAN+rVV10": 0.11, "HSE06-D3(BJ)": 0.11, "rev-vdW-DF2": 0.11, "RPBE": 0.12}, {"member": "Si₀.₅Ge₀.₅", "note": "Its own record lists a doubt.", "r²SCAN+rVV10": 0.11, "HSE06-D3(BJ)": 0.12, "rev-vdW-DF2": 0.14, "RPBE": 0.14}, {"member": "Si₀.₇₅Ge₀.₂₅", "note": "Its own record lists a doubt. In its lowest product a fragment is also bonded to a further atom of the surface, and other members may have missed such a form.", "r²SCAN+rVV10": 0.13, "HSE06-D3(BJ)": 0.14, "rev-vdW-DF2": 0.14, "RPBE": 0.15}], "agreement": {"margin": 0.03, "all methods but RPBE": {"on_each_member's_sign": {"agree": 3, "disagree": 0}, "on_each_pair's_order": {"agree": 0, "disagree": 0, "too_close_to_tell": 3}}, "all methods": {"on_each_member's_sign": {"agree": 3, "disagree": 0}, "on_each_pair's_order": {"agree": 0, "disagree": 0, "too_close_to_tell": 3}}, "HSE06-D3(BJ) against r²SCAN+rVV10": {"on_each_member's_sign": {"agree": 3, "disagree": 0}, "on_each_pair's_order": {"agree": 0, "disagree": 0, "too_close_to_tell": 3}, "mean_difference": 0.00667, "mean_absolute_difference_as_percent_of_the_mean_size": 5.7, "mean_absolute_difference_in_changes_between_members_as_percent_of_their_mean_size": null}, "rev-vdW-DF2 against r²SCAN+rVV10": {"on_each_member's_sign": {"agree": 3, "disagree": 0}, "on_each_pair's_order": {"agree": 0, "disagree": 0, "too_close_to_tell": 3}, "mean_difference": 0.0133, "mean_absolute_difference_as_percent_of_the_mean_size": 11.4, "mean_absolute_difference_in_changes_between_members_as_percent_of_their_mean_size": null}, "RPBE against r²SCAN+rVV10": {"on_each_member's_sign": {"agree": 3, "disagree": 0}, "on_each_pair's_order": {"agree": 0, "disagree": 0, "too_close_to_tell": 3}, "mean_difference": 0.02, "mean_absolute_difference_as_percent_of_the_mean_size": 17.1, "mean_absolute_difference_in_changes_between_members_as_percent_of_their_mean_size": null}}}, {"quantity": "the largest rise on the whole way from the reactants to the products, any desorption included, in eV", "methods_and_checks": ["Plane-wave PAW DFT on slabs in the DFT code, with no zero-point terms. A learned potential proposed the structures, r²SCAN+rVV10 converged them, and any other method is a single point on those. This sort of step missed our check against measurements. Against 3 measured activation energies of hydrides' and HCl's sticking on Si(001) and Ge(001), with zero-point terms added and the lowest of our mechanisms for each, r²SCAN+rVV10 was off by 0.33 eV on average (98% of their mean size), and too low in each. On the same structures the error was 0.26 eV (77%) in HSE06-D3(BJ), 0.21 eV (62%) in rev-vdW-DF2, 0.19 eV (57%) in RPBE. An apparent activation energy of sticking is only a rough measure of the saddle's energy from the gas. RPBE has no dispersion term, so can put a state that dispersion binds, as it does a large adsorbed molecule, far too high. The methods' agreement is therefore also counted without it."], "members": [{"member": "Si", "note": "Its own record lists a doubt. In its lowest product a fragment is also bonded to a further atom of the surface, and other members may have missed such a form.", "r²SCAN+rVV10": 0.11, "HSE06-D3(BJ)": 0.11, "rev-vdW-DF2": 0.11, "RPBE": 0.12}, {"member": "Si₀.₅Ge₀.₅", "note": "Its own record lists a doubt.", "r²SCAN+rVV10": 0.11, "HSE06-D3(BJ)": 0.12, "rev-vdW-DF2": 0.14, "RPBE": 0.14}, {"member": "Si₀.₇₅Ge₀.₂₅", "note": "Its own record lists a doubt. In its lowest product a fragment is also bonded to a further atom of the surface, and other members may have missed such a form.", "r²SCAN+rVV10": 0.13, "HSE06-D3(BJ)": 0.14, "rev-vdW-DF2": 0.14, "RPBE": 0.15}], "agreement": {"margin": 0.03, "all methods but RPBE": {"on_each_member's_sign": {"agree": 3, "disagree": 0}, "on_each_pair's_order": {"agree": 0, "disagree": 0, "too_close_to_tell": 3}}, "all methods": {"on_each_member's_sign": {"agree": 3, "disagree": 0}, "on_each_pair's_order": {"agree": 0, "disagree": 0, "too_close_to_tell": 3}}, "HSE06-D3(BJ) against r²SCAN+rVV10": {"on_each_member's_sign": {"agree": 3, "disagree": 0}, "on_each_pair's_order": {"agree": 0, "disagree": 0, "too_close_to_tell": 3}, "mean_difference": 0.00667, "mean_absolute_difference_as_percent_of_the_mean_size": 5.7, "mean_absolute_difference_in_changes_between_members_as_percent_of_their_mean_size": null}, "rev-vdW-DF2 against r²SCAN+rVV10": {"on_each_member's_sign": {"agree": 3, "disagree": 0}, "on_each_pair's_order": {"agree": 0, "disagree": 0, "too_close_to_tell": 3}, "mean_difference": 0.0133, "mean_absolute_difference_as_percent_of_the_mean_size": 11.4, "mean_absolute_difference_in_changes_between_members_as_percent_of_their_mean_size": null}, "RPBE against r²SCAN+rVV10": {"on_each_member's_sign": {"agree": 3, "disagree": 0}, "on_each_pair's_order": {"agree": 0, "disagree": 0, "too_close_to_tell": 3}, "mean_difference": 0.02, "mean_absolute_difference_as_percent_of_the_mean_size": 17.1, "mean_absolute_difference_in_changes_between_members_as_percent_of_their_mean_size": null}}}, {"quantity": "the saddle's energy from the gas, in eV", "methods_and_checks": ["Plane-wave PAW DFT on slabs in the DFT code, with no zero-point terms. A learned potential proposed the structures, r²SCAN+rVV10 converged them, and any other method is a single point on those. This sort of step missed our check against measurements. Against 3 measured activation energies of hydrides' and HCl's sticking on Si(001) and Ge(001), with zero-point terms added and the lowest of our mechanisms for each, r²SCAN+rVV10 was off by 0.33 eV on average (98% of their mean size), and too low in each. On the same structures the error was 0.26 eV (77%) in HSE06-D3(BJ), 0.21 eV (62%) in rev-vdW-DF2, 0.19 eV (57%) in RPBE. An apparent activation energy of sticking is only a rough measure of the saddle's energy from the gas. RPBE has no dispersion term, so can put a state that dispersion binds, as it does a large adsorbed molecule, far too high. The methods' agreement is therefore also counted without it."], "members": [{"member": "Si", "note": "Its own record lists a doubt. In its lowest product a fragment is also bonded to a further atom of the surface, and other members may have missed such a form.", "r²SCAN+rVV10": -1.74, "HSE06-D3(BJ)": -1.69, "rev-vdW-DF2": -1.47, "RPBE": -1.14}, {"member": "Si₀.₅Ge₀.₅", "note": "Its own record lists a doubt.", "r²SCAN+rVV10": -1.67, "HSE06-D3(BJ)": -1.62, "rev-vdW-DF2": -1.36, "RPBE": -1.04}, {"member": "Si₀.₇₅Ge₀.₂₅", "note": "Its own record lists a doubt. In its lowest product a fragment is also bonded to a further atom of the surface, and other members may have missed such a form.", "r²SCAN+rVV10": -1.71, "HSE06-D3(BJ)": -1.66, "rev-vdW-DF2": -1.44, "RPBE": -1.11}], "agreement": {"margin": 0.03, "all methods but RPBE": {"on_each_member's_sign": {"agree": 3, "disagree": 0}, "on_each_pair's_order": {"agree": 2, "disagree": 0, "too_close_to_tell": 1}}, "all methods": {"on_each_member's_sign": {"agree": 3, "disagree": 0}, "on_each_pair's_order": {"agree": 2, "disagree": 0, "too_close_to_tell": 1}}, "HSE06-D3(BJ) against r²SCAN+rVV10": {"on_each_member's_sign": {"agree": 3, "disagree": 0}, "on_each_pair's_order": {"agree": 2, "disagree": 0, "too_close_to_tell": 1}, "mean_difference": 0.05, "mean_absolute_difference_as_percent_of_the_mean_size": 2.9, "mean_absolute_difference_in_changes_between_members_as_percent_of_their_mean_size": 0.0}, "rev-vdW-DF2 against r²SCAN+rVV10": {"on_each_member's_sign": {"agree": 3, "disagree": 0}, "on_each_pair's_order": {"agree": 2, "disagree": 0, "too_close_to_tell": 1}, "mean_difference": 0.283, "mean_absolute_difference_as_percent_of_the_mean_size": 16.6, "mean_absolute_difference_in_changes_between_members_as_percent_of_their_mean_size": 57.1}, "RPBE against r²SCAN+rVV10": {"on_each_member's_sign": {"agree": 3, "disagree": 0}, "on_each_pair's_order": {"agree": 2, "disagree": 0, "too_close_to_tell": 1}, "mean_difference": 0.61, "mean_absolute_difference_as_percent_of_the_mean_size": 35.7, "mean_absolute_difference_in_changes_between_members_as_percent_of_their_mean_size": 42.9}}}, {"quantity": "the adsorption energy, in eV", "methods_and_checks": ["Plane-wave PAW DFT on slabs in the DFT code, with no zero-point terms. A learned potential proposed the structures, r²SCAN+rVV10 converged them, and any other method is a single point on those. This sort of step missed our check against measurements. Against 3 measured activation energies of hydrides' and HCl's sticking on Si(001) and Ge(001), with zero-point terms added and the lowest of our mechanisms for each, r²SCAN+rVV10 was off by 0.33 eV on average (98% of their mean size), and too low in each. On the same structures the error was 0.26 eV (77%) in HSE06-D3(BJ), 0.21 eV (62%) in rev-vdW-DF2, 0.19 eV (57%) in RPBE. An apparent activation energy of sticking is only a rough measure of the saddle's energy from the gas. RPBE has no dispersion term, so can put a state that dispersion binds, as it does a large adsorbed molecule, far too high. The methods' agreement is therefore also counted without it."], "members": [{"member": "Si", "note": "Its own record lists a doubt. In its lowest product a fragment is also bonded to a further atom of the surface, and other members may have missed such a form.", "r²SCAN+rVV10": -1.85, "HSE06-D3(BJ)": -1.8, "rev-vdW-DF2": -1.58, "RPBE": -1.26}, {"member": "Si₀.₅Ge₀.₅", "note": "Its own record lists a doubt.", "r²SCAN+rVV10": -1.78, "HSE06-D3(BJ)": -1.74, "rev-vdW-DF2": -1.5, "RPBE": -1.19}, {"member": "Si₀.₇₅Ge₀.₂₅", "note": "Its own record lists a doubt. In its lowest product a fragment is also bonded to a further atom of the surface, and other members may have missed such a form.", "r²SCAN+rVV10": -1.84, "HSE06-D3(BJ)": -1.8, "rev-vdW-DF2": -1.58, "RPBE": -1.26}], "agreement": {"margin": 0.03, "all methods but RPBE": {"on_each_member's_sign": {"agree": 3, "disagree": 0}, "on_each_pair's_order": {"agree": 2, "disagree": 0, "too_close_to_tell": 1}}, "all methods": {"on_each_member's_sign": {"agree": 3, "disagree": 0}, "on_each_pair's_order": {"agree": 2, "disagree": 0, "too_close_to_tell": 1}}, "HSE06-D3(BJ) against r²SCAN+rVV10": {"on_each_member's_sign": {"agree": 3, "disagree": 0}, "on_each_pair's_order": {"agree": 2, "disagree": 0, "too_close_to_tell": 1}, "mean_difference": 0.0433, "mean_absolute_difference_as_percent_of_the_mean_size": 2.4, "mean_absolute_difference_in_changes_between_members_as_percent_of_their_mean_size": 14.3}, "rev-vdW-DF2 against r²SCAN+rVV10": {"on_each_member's_sign": {"agree": 3, "disagree": 0}, "on_each_pair's_order": {"agree": 2, "disagree": 0, "too_close_to_tell": 1}, "mean_difference": 0.27, "mean_absolute_difference_as_percent_of_the_mean_size": 14.8, "mean_absolute_difference_in_changes_between_members_as_percent_of_their_mean_size": 28.6}, "RPBE against r²SCAN+rVV10": {"on_each_member's_sign": {"agree": 3, "disagree": 0}, "on_each_pair's_order": {"agree": 2, "disagree": 0, "too_close_to_tell": 1}, "mean_difference": 0.587, "mean_absolute_difference_as_percent_of_the_mean_size": 32.2, "mean_absolute_difference_in_changes_between_members_as_percent_of_their_mean_size": 14.3}}}, {"quantity": "the reaction energy, in eV", "methods_and_checks": ["Plane-wave PAW DFT on slabs in the DFT code, with no zero-point terms. A learned potential proposed the structures, r²SCAN+rVV10 converged them, and any other method is a single point on those. This sort of step missed our check against measurements. Against 3 measured activation energies of hydrides' and HCl's sticking on Si(001) and Ge(001), with zero-point terms added and the lowest of our mechanisms for each, r²SCAN+rVV10 was off by 0.33 eV on average (98% of their mean size), and too low in each. On the same structures the error was 0.26 eV (77%) in HSE06-D3(BJ), 0.21 eV (62%) in rev-vdW-DF2, 0.19 eV (57%) in RPBE. An apparent activation energy of sticking is only a rough measure of the saddle's energy from the gas. RPBE has no dispersion term, so can put a state that dispersion binds, as it does a large adsorbed molecule, far too high. The methods' agreement is therefore also counted without it."], "members": [{"member": "Si", "note": "Its own record lists a doubt. In its lowest product a fragment is also bonded to a further atom of the surface, and other members may have missed such a form.", "r²SCAN+rVV10": -2.19, "HSE06-D3(BJ)": -2.1, "rev-vdW-DF2": -1.93, "RPBE": -1.52}, {"member": "Si₀.₅Ge₀.₅", "note": "Its own record lists a doubt.", "r²SCAN+rVV10": -1.86, "HSE06-D3(BJ)": -1.82, "rev-vdW-DF2": -1.6, "RPBE": -1.23}, {"member": "Si₀.₇₅Ge₀.₂₅", "note": "Its own record lists a doubt. In its lowest product a fragment is also bonded to a further atom of the surface, and other members may have missed such a form.", "r²SCAN+rVV10": -2.12, "HSE06-D3(BJ)": -2.03, "rev-vdW-DF2": -1.85, "RPBE": -1.45}], "agreement": {"margin": 0.03, "all methods but RPBE": {"on_each_member's_sign": {"agree": 3, "disagree": 0}, "on_each_pair's_order": {"agree": 3, "disagree": 0}}, "all methods": {"on_each_member's_sign": {"agree": 3, "disagree": 0}, "on_each_pair's_order": {"agree": 3, "disagree": 0}}, "HSE06-D3(BJ) against r²SCAN+rVV10": {"on_each_member's_sign": {"agree": 3, "disagree": 0}, "on_each_pair's_order": {"agree": 3, "disagree": 0}, "mean_difference": 0.0733, "mean_absolute_difference_as_percent_of_the_mean_size": 3.6, "mean_absolute_difference_in_changes_between_members_as_percent_of_their_mean_size": 15.2}, "rev-vdW-DF2 against r²SCAN+rVV10": {"on_each_member's_sign": {"agree": 3, "disagree": 0}, "on_each_pair's_order": {"agree": 3, "disagree": 0}, "mean_difference": 0.263, "mean_absolute_difference_as_percent_of_the_mean_size": 12.8, "mean_absolute_difference_in_changes_between_members_as_percent_of_their_mean_size": 3.0}, "RPBE against r²SCAN+rVV10": {"on_each_member's_sign": {"agree": 3, "disagree": 0}, "on_each_pair's_order": {"agree": 3, "disagree": 0}, "mean_difference": 0.657, "mean_absolute_difference_as_percent_of_the_mean_size": 31.9, "mean_absolute_difference_in_changes_between_members_as_percent_of_their_mean_size": 12.1}}}]}